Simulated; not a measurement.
{"formula": "MgTa4Ru5", "space_group": "P4/mmm", "property": "electric field gradients and quadrupole couplings", "method": {"name": "r²SCAN", "program": "dft", "known_error": "In our tests on 74 crystals, none a known magnet or with a U, 83 quadrupole couplings lay typically 10% from the measured ones, but small ones can be far off, and in four salts with nearly degenerate d orbitals Fe's Mössbauer splittings were mostly 1.6 to 3 times too large."}, "notes": ["The gradients are for atoms at rest. Vzz is the tensor's principal value of largest size. A coupling is the size of eQVzz/h, for the isotope's tabulated quadrupole moment Q (Stone, IAEA, INDC(NDS)-0833, 2021). A site's number counts its element's sites in the structure's order.", "Spin–orbit coupling is left out, which can move the gradients at and beside Ta. In our tests it moved some heavy elements' by next to nothing, and Bi's in Bi₂Se₃ by over half.", "The gradients are those of the magnetic state, whose order, uneven filling of the orbitals or slight distortion can give a site a gradient or an asymmetry that the structure's symmetry forbids. Where it makes a site's atoms differ, the largest is given. An NQR line leaves out the hyperfine field of that order, which would split it.", "The remaining notes are on the crystal's structure and ground state.", "The magnetic orders were compared without spin–orbit coupling, which is strong on Ru, and can change which is lowest."], "caution": "Some of these results are doubtful; see the notes after them.", "structure": {"cell": {"a": 3.163, "c": 15.653}, "sites": [["Mg", "1a", 0, 0, 0], ["Ta", "2g", 0, 0, 0.1952], ["Ta", "2g", 0, 0, 0.3999], ["Ru", "1d", 0.5, 0.5, 0.5], ["Ru", "2h", 0.5, 0.5, 0.1075], ["Ru", "2h", 0.5, 0.5, 0.3008]], "relaxed_in": "r²SCAN", "starting_structure": "a calculated one from the Open Quantum Materials Database"}, "values": {"sites": {"Mg": {"Vzz_1e21_V_per_m2": -0.23, "asymmetry": 0.0, "Vzz_axis": "along c (towards a neighbouring Ta)", "isotope": "25Mg", "quadrupole_coupling_size_MHz": 1.1, "highest_NQR_line_MHz": 0.329}, "Ta1": {"Vzz_1e21_V_per_m2": 6.24, "asymmetry": 0.0, "isotope": "181Ta", "quadrupole_coupling_size_MHz": 479, "highest_NQR_line_MHz": 103}, "Ta2": {"Vzz_1e21_V_per_m2": 1.54, "asymmetry": 0.0, "isotope": "181Ta", "quadrupole_coupling_size_MHz": 118, "highest_NQR_line_MHz": 25.4}, "Ru1": {"Vzz_1e21_V_per_m2": -0.37, "asymmetry": 0.0, "isotope": "101Ru", "quadrupole_coupling_size_MHz": 4.14, "highest_NQR_line_MHz": 1.24}, "Ru2": {"Vzz_1e21_V_per_m2": -2.13, "asymmetry": 0.0, "isotope": "101Ru", "quadrupole_coupling_size_MHz": 23.7, "highest_NQR_line_MHz": 7.11}, "Ru3": {"Vzz_1e21_V_per_m2": -2.89, "asymmetry": 0.0, "isotope": "101Ru", "quadrupole_coupling_size_MHz": 32.1, "highest_NQR_line_MHz": 9.63}}}, "ground_state": {"method": "r²SCAN", "program": "dft", "energy_above_hull_meV_per_atom": 55, "magnetic_order": "ferromagnetic", "kind_of_order_is_decided_in_this_method": false}, "notes_on_the_results": {"notes": ["At Ta1, Ta2, Ru1, Ru2 and Ru3, a coarser mesh of k-points may change the gradient by up to a quarter, or by 0.04 × 10²¹ V/m² where it is small.", "The remaining notes are on the crystal's structure and ground state.", "The magnetic order is undecided, since the lowest states are too close to rank with confidence. DFT often gives a metal weak moments that the real one lacks, so this one's may not be real."]}, "run_times": {"this_property": ["r²SCAN single point with electric field gradients, 2 runs (10 atoms, spin-polarised): 25 s (1,176 k-points) and 43 s (2,592 k-points) on 16 vCPUs (AMD EPYC)."]}}